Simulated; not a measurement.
{"formula": "ZrTaN", "space_group": "P4/nmm", "property": "a calculation that gave no result", "of": {"calculation": "a search for hops corrected by DFT", "settings": {"ion": "N", "by": "interstitial", "directions": 1}}, "method": {"name": "a search for hops corrected by DFT, for the crystal as relaxed in r²SCAN", "program": "UPET 0.3.1, and the DFT code"}, "structure": {"origin_choice": 2, "cell": {"a": 3.34, "c": 7.779}, "sites": [["Zr", "2c", 0.25, 0.25, 0.1442], ["Ta", "2c", 0.25, 0.25, 0.5878], ["N", "2c", 0.25, 0.25, 0.859]], "relaxed_in": "r²SCAN", "starting_structure": "a calculated one from the Alexandria database"}, "ground_state": {"method": "r²SCAN", "program": "dft", "energy_above_hull_meV_per_atom": 33, "magnetic_order": "none"}, "notes_on_the_results": {"notes": ["No barrier is given for interstitial N, since one candidate hop's saddle wasn't reached or wasn't sought, and the learned potential's rough energy halfway along it, 1.65 eV in this supercell, leaves open that this hop gives a lower path, once 0.27 eV is allowed for that energy's error. The search ran in the learned potential PET-MAD, in a supercell of 48 atoms that repeats every 9.4 Å, with the crystal's lattice held. The interstitial is neutral, since the crystal is a metal. As the potential relaxes it in this supercell, without DFT, the interstitial can rest in several forms. Form A is at (0.25, 0.75, 0.40), with 4 Ta at 2.00 to 2.16 Å and 2 Zr at 2.40 Å. Form B, which is 0.02 eV higher, is at (0.25, 0.25, 0.38), with 5 Ta at 1.99 to 2.24 Å and 1 Zr at 2.03 Å. In r²SCAN, form B is the lowest, and form A is 0.41 eV higher. Energies are counted from the interstitial's lowest form, and the potential's values, in the same supercell, are in brackets. Those values, all of the potential's other figures below and the lengths of the hops come from structures that the potential relaxed and DFT didn't. The potential's figures are counted from its own lowest form, which it puts 0.02 eV below the one that is lowest in r²SCAN. The interstitial's hops calculated in r²SCAN are one from form B to form B, of 3.03 Å along ⟨221⟩, with its saddle at 1.64 eV (1.45); one from form B to form A, of 1.67 Å in the bc plane, at 1.64 eV (1.45); one from form A to form A, of 2.85 Å, at 1.65 eV (1.44). The potential's own energies, on structures that it relaxed and DFT didn't, give 1.44 eV in this supercell. Taken as they stand, DFT's give a path in the ab plane at 1.64 eV. That figure is at best an upper limit, and doesn't count as a value. In the supercell the potential has 1.44 eV for the saddle that limits its own easiest path, and on the same structures, with no atom moved, a second potential, PET-OMat, has 1.23 eV."]}, "run_times": {"this_calculation": ["The learned potential PET-MAD, relaxations and nudged elastic bands for an interstitial's hops, then single points of the smaller cell in PET-OMat (49 atoms, at least 11 paths, minima and saddles relaxed again with 289 atoms): 2.5 h on 16 vCPUs (AMD EPYC).", "The learned potential PET-MAD, finite-difference Hessian to precondition DFT's steps, 5 runs (49 atoms): 28 to 35 s each on 4 vCPUs (AMD EPYC), summing to 2.6 min.", "r²SCAN single point, 15 runs (49 atoms, 75 k-points): 20 s to 3.0 min each on 16 vCPUs, summing to 14 min.", "Together these used 43 vCPU-hours."]}}